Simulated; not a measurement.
{"formula": "Zr4Sb2AsP", "space_group": "P-3m1", "property": "electron–phonon coupling and superconductivity", "method": {"name": "Harmonic phonons and their coupling to the electrons by linear response in r²SCAN, without spin–orbit coupling, and then the isotropic Eliashberg equations, with an assumed μ* of 0.13, the conventional value (arXiv:cond-mat/9604124), which we take at the phonons' root mean square energy", "program": "dft", "known_error": "In our tests on 39 superconductors it gave 0.3 to 5.5 times the measured transition temperature, and typically 1.3 times, on 20 its λ was typically 1.5 times the value inferred from experiment, and a few metals that hardly superconduct, or don't, got transitions of up to 12 K."}, "notes": ["The mesh of phonons stands for a supercell 12 Å wide. The electrons' smearing of 0.4 eV, with which the phonons were calculated, can hide a weak charge-density wave. For the sums over the Fermi surface, the phonons and their coupling were interpolated onto a much denser mesh.", "A transition temperature of zero means that none was found down to 0.1 K."], "caution": "Some of these results are doubtful; see the notes after them.", "structure": {"cell": {"a": 3.886, "c": 13.368}, "sites": [["Zr", "2d", "1/3", "2/3", 0.1097], ["Zr", "2d", "1/3", "2/3", 0.3992], ["Sb", "2d", "1/3", "2/3", 0.7468], ["As", "1a", 0, 0, 0], ["P", "1b", 0, 0, 0.5]], "relaxed_in": "r²SCAN", "starting_structure": "a calculated one from the Open Quantum Materials Database"}, "values": {"electron_phonon_coupling_lambda": 0.17, "lambda_by_the_element_that_moves": {"Zr": 0.1, "Sb": 0.05, "As": 0.02, "P": 0.01}, "three_lowest_branches_share_of_lambda_percent": 17, "most_strongly_coupled_share_of_the_zone_that_gives_half_of_lambda_percent": 29, "superconducting_temperature_K": 0.0, "superconducting_temperature_at_other_mu_star_K": {"0.10": 0, "0.16": 0}, "superconducting_temperature_anisotropic_K": 0.0, "sommerfeld_coefficient_with_phonon_enhancement_mJ_per_K2_per_mol_of_formula_units": 6.6, "states_of_both_spins_at_fermi_level_per_eV_per_atom": 0.3, "plasma_energy_eV": 2.4, "root_mean_square_fermi_speed_1e6_m_per_s": 0.4, "coupling_weighted_logarithmic_mean_phonon_energy_meV": 17, "coupling_weighted_root_mean_square_phonon_energy_meV": 21, "lambda_times_mean_square_phonon_energy_meV2": 78, "phonon_energy_below_which_half_of_lambda_lies_meV": 19, "highest_phonon_energy_meV": 46}, "ground_state": {"method": "r²SCAN", "program": "dft", "energy_above_hull_meV_per_atom": 2, "magnetic_order": "none"}, "notes_on_the_results": {"notes": ["The density of states is averaged over much less than 0.1 eV, and a mean over that range differs from it.", "With an eighth of the points on the mesh for the Fermi surface, λ comes out within 1%. The full mesh's density of states is within 3% of the converged one. The phonons' own mesh wasn't refined. The phonons were calculated directly at none of the wavevectors that would double the primitive cell, so an instability there could be missed."]}, "run_times": {"this_property": ["r²SCAN single point, 2 runs (8 atoms): 8 s (72 k-points) and 21 s (676 k-points) on 4 vCPUs (Intel Xeon).", "r²SCAN relaxation (8 atoms, 225 k-points, 2 steps): 16 s on 4 vCPUs (Intel Xeon).", "r²SCAN DFPT electron–phonon coupling with its ground state, Boltzmann resistivity and Eliashberg equations (8 atoms, 243 k-points, 9-point q-mesh, 4,608-point fine k- and q-mesh): 18 min on 60 vCPUs (Intel Xeon).", "Together these used 18 vCPU-hours."]}}